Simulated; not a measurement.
{"formula": "AuSe", "space_group": "C2/m", "property": "optical response and colour of a metal", "method": {"name": "r²SCAN+rVV10", "program": "dft", "known_error": "In our tests on 21 metals, its reflectance near 633 nm missed the measured one by 4 percentage points in the median, but by 19 to 28 in copper, TiN and AuAl₂, and in an earlier test by 38 in VN."}, "notes": ["The spectrum is that of independent particles, without local fields or spin–orbit coupling. The free electrons' damping isn't calculated, but taken as 0.1 eV. The transitions between bands are smeared by 0.1 eV, and their lifetimes, which would smooth peaks and dips, are left out.", "A reflectance is a flat surface's at normal incidence, and the colour is that of its mirror reflection in daylight. They and ε are means over polarisations. The film is free-standing and has that mean ε, and the sunlight is AM1.5G. The sphere is far smaller than the wavelength, and a value for a range is a mean over photon energy.", "r²SCAN+rVV10 puts the filled d bands of Au too high, so any transitions from them begin too low, in a true metal by some tenths of an eV. Local fields would change ε most for light polarised perpendicular to its layers."], "caution": "The crystal's structure or ground state is in some doubt; see the notes after the results.", "values": {"unscreened_plasma_energy_of_free_electrons_eV": null, "polarisation_of_plasmon_and_onset": "none, as they are those of the mean ε", "lowest_plasmon_eV": null, "interband_onset_eV": 0.9, "reflectance_percent": {"450 nm": 47, "550 nm": 48, "633 nm": 47, "650 nm": 47}, "permittivity_at_633_nm": {"ε1": 7.6, "ε2": 21}, "interband_ε2": {"0.5 eV": 0.0, "0.75 eV": 0.03, "1 eV": 3.0, "1.25 eV": 7.5, "1.5 eV": 18, "2 eV": 20, "3 eV": 5.3, "5 eV": 13}, "colour_CIELAB": {"L*": 75, "a*": -2, "b*": 1, "C*": 2}, "sunlight_absorbed_by_an_opaque_piece_percent": 56, "daylight_through_a_10_nm_film_percent": 27, "width_of_hyperbolic_range_eV": 0.0, "absorption_of_a_small_sphere_in_water_um2_per_um3": {"400 to 700 nm": 15, "700 to 1350 nm": 1.6}, "mean_interband_ε2_from_800_to_2500_nm": 5.3}, "structure": {"cell": {"a": 8.333, "b": 3.685, "c": 6.344, "beta": 105.82}, "sites": [["Au", "2a", 0, 0, 0], ["Au", "2d", 0, 0.5, 0.5], ["Se", "4i", 0.1594, 0, 0.7312]], "relaxed_in": "r²SCAN+rVV10", "starting_structure": "a measured one from the Crystallography Open Database"}, "ground_state": {"method": "r²SCAN+rVV10", "program": "dft", "energy_above_hull_meV_per_atom": 0, "magnetic_order": "none"}, "notes_on_the_results": {"notes": ["In this method it is a semimetal, whose few free carriers depend on how the Fermi level is smeared. Their plasma energy comes out about 0.6 eV (0.7 at 44° from c, 0.6 along b and 0.3 at 28° from a), which is too rough to count as a value, and the plasmon gets none either.", "Up to 8 eV, the mean ε₂ of the transitions between bands has local peaks of 22 at 1.8 eV and 14 at 5.0 eV. It first reaches 1 at 0.90 eV.", "At 633 nm, by axis, ε is 5.2 + 42i along b, 5.7 + 15i at 27° from a and 12 + 6.2i at 11° from c. Depending on the polarisation, the reflectance runs from 29 to 63%, a contrast of 34 points.", "Between 0.5 and 5 eV, a small sphere of it in water absorbs with its most prominent peak at 3.10 eV, where its cross-section for each volume is 40 μm² per μm³ and ε is −2.3 + 3.7i for the polarisation that absorbs most. The sphere's plasmon needs ε₁ near −3.5 and a small ε₂.", "From 2.03 eV to 3.27 eV, ε₁ is negative for one polarisation and positive for another, and that is the widest of several such stretches. But to count as hyperbolic it has to be larger in size than ε₂ in both, and no such range is 0.05 eV wide. Within that stretch it comes nearest at 2.76 eV, where ε is −7.2 + 7.8i along b and 8.4 + 2.5i at 29° from a.", "The remaining notes are on the crystal's structure and ground state.", "The ground state's bands, in r²SCAN+rVV10, touch or overlap only slightly, and that functional can close a real gap."]}, "run_times": {"this_property": ["r²SCAN+rVV10 single point with independent-particle optics (4 atoms, 720 k-points, 27 empty bands): 28 min on 4 vCPUs (AMD EPYC)."]}}